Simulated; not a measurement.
{"formula": "Na6O(PO4)I", "space_group": "F-43m", "property": "electric field gradients and quadrupole couplings", "method": {"name": "r²SCAN", "program": "dft", "known_error": "In our tests on 74 crystals, 83 quadrupole couplings of various elements lay typically 10% from the measured ones, and within 25% four times in five, though small ones can be far off."}, "notes": ["The gradients are for atoms at rest. Vzz is the tensor's principal value of largest size. A coupling is the size of eQVzz/h, for the isotope's tabulated quadrupole moment Q (Stone, IAEA, INDC(NDS)-0833, 2021). A site's number counts its element's sites in the structure's order.", "Spin–orbit coupling is left out, which can move the gradients at and beside I. In our tests it moved some heavy elements' by next to nothing, and Bi's in Bi₂Se₃ by over half.", "The remaining notes are on the crystal's structure and ground state.", "The gap in r²SCAN is typically 20 to 30% too narrow, by our tests."], "structure": {"cell": {"a": 9.464}, "sites": [["Na", "24f", 0.2353, 0, 0], ["P", "4c", 0.25, 0.25, 0.25], ["O", "4a", 0, 0, 0], ["O", "16e", 0.3449, 0.3449, 0.3449], ["I", "4d", 0.75, 0.75, 0.75]], "relaxed_in": "r²SCAN", "starting_structure": "a calculated one, made by putting other elements into a structure from the Materials Project or the Crystallography Open Database and relaxing it with the learned potential PET-OMat"}, "values": {"sites": {"Na": {"Vzz_1e21_V_per_m2": 2.33, "asymmetry": 0.22, "Vzz_axis": "along ⟨110⟩", "isotope": "23Na", "quadrupole_coupling_size_MHz": 5.87, "highest_NQR_line_MHz": 2.96}, "P": {"Vzz_1e21_V_per_m2": 0.0}, "O1": {"Vzz_1e21_V_per_m2": 0.0}, "O2": {"Vzz_1e21_V_per_m2": 9.07, "asymmetry": 0.0, "isotope": "17O", "quadrupole_coupling_size_MHz": 5.62, "highest_NQR_line_MHz": 1.68}, "I": {"Vzz_1e21_V_per_m2": 0.0}}}, "ground_state": {"method": "r²SCAN", "program": "dft", "energy_above_hull_meV_per_atom": 9, "magnetic_order": "none"}, "run_times": {"this_property": ["r²SCAN single point with electric field gradients (13 atoms, 6×6×6 k-mesh): 11 s on 4 vCPUs (Intel Xeon)."]}}